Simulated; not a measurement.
{"series": "H that takes the H off one passivated site (at H102, a dangling bond on Ge, backed by three Ge) in a stack of GeO₂ on Ge(001), by that H", "what_changes": "that H", "about": "These values are gathered from the members' own records, and the series may have further members that aren't given here. A pair of members is compared in the methods that have both. The methods disagree on it if two put it in opposite orders, each by more than any stated margin, and it's otherwise too close to tell if one is within that margin. Signs are counted likewise. A percentage is null where the mean size is within the margin. Agreement between methods doesn't show that they're right.", "quantities": [{"quantity": "the barrier from the start, in eV", "methods_and_checks": ["Plane-wave PAW DFT, with waves that fade out about a cutoff of 510 eV and end at 561, the one k-point (¼, ¼, ¼) and 0.01 eV of Gaussian smearing. A learned potential proposed each route, and r²SCAN and HSE06 each relaxed its ends and its elastic band, unless a member's note says otherwise. The other hybrids are single points on HSE06's path, and the other functionals on r²SCAN's. Each member has its own lowest route, so the partner atoms can differ, as well as what the series changes. A route has a start and an end. Each is this route's own local minimum, with the reactants or the products side by side, and their lowest form can lie well under it. A site alone was relaxed once from the clean stack's structure, with no search for lower forms. Against 10 measured activation energies of H₂'s reaction with dangling bonds and of the H's loss, with zero-point terms, HSE06 was 0.35 eV off on average (16% of their size). That missed our marks, but beat predicting no change between like cases. The others' mean misses were: HISS 0.36 eV (17%), r²SCAN 0.39 eV (18%). At the Si and Ge of a channel, its barriers counted from H₂ in the gas were on average 0.33 eV too low (21%), and its energies to free an H atom 0.48 eV too high (18%). Some of the measured barriers count from H₂ dissolved in the oxide, which could move that first error by 0.1 eV (6%) either way. Those are all in Si, SiGe, SiC or SiO₂, and no other material's, passivant's or step's energy was checked. For GeO₂ on Ge(001), the HSE06 barrier for holes from Ge into amorphous GeO₂, as a mean over its interfaces, is 0.64 eV (16%) under the median of 3 laboratories' measurements, which span 0.9 eV. "], "members": [{"member": "H in a bond of the channel, with the charge +1", "note": "The step is Ge–H + H in a bond of the channel → bare Ge + H₂, in a cell of charge +1. In r²SCAN another route's start, with the reactants placed otherwise, lies 0.27 eV under this one's, so the barrier from there is that much higher.", "HSE06": 0.79, "HISS": 0.91, "r²SCAN": 0.81}, {"member": "H in a bond of the channel, with the charge −1", "note": "The step is Ge–H + H in a bond of the channel → bare Ge + H₂, in a cell of charge −1. In HSE06 and r²SCAN H195 starts on Ge128 alone, and not midway in a bond. In HSE06 and r²SCAN an atom over 5 Å away moves by over 0.4 Å between the ends, so the energies may include a change in the stack itself. In r²SCAN the program warned that an end may lie above its minimum, which would make the barrier from it too low. In r²SCAN another route's end, with the products placed otherwise, lies 0.38 eV under this one's, so the barrier from there is that much higher.", "HSE06": 1.34, "HISS": 1.68, "r²SCAN": 1.22}, {"member": "a proton on an anion", "note": "The step is Ge–H + H on an anion → bare Ge + H₂, in a cell of charge +1. In HSE06 the end lies under 0.03 eV below the top, and so is hardly a minimum. In r²SCAN another route's start, with the reactants placed otherwise, lies 0.35 eV under this one's, so the barrier from there is that much higher.", "HSE06": 0.93, "HISS": 0.96, "r²SCAN": 0.86}], "agreement": {"margin": 0.05, "all methods": {"on_each_member's_sign": {"agree": 3, "disagree": 0}, "on_each_pair's_order": {"agree": 2, "disagree": 0, "too_close_to_tell": 1}}, "HISS against HSE06": {"on_each_member's_sign": {"agree": 3, "disagree": 0}, "on_each_pair's_order": {"agree": 2, "disagree": 0, "too_close_to_tell": 1}, "mean_difference": 0.163, "mean_absolute_difference_as_percent_of_the_mean_size": 16.0, "mean_absolute_difference_in_changes_between_members_as_percent_of_their_mean_size": 56.4}, "r²SCAN against HSE06": {"on_each_member's_sign": {"agree": 3, "disagree": 0}, "on_each_pair's_order": {"agree": 2, "disagree": 0, "too_close_to_tell": 1}, "mean_difference": -0.0567, "mean_absolute_difference_as_percent_of_the_mean_size": 6.9, "mean_absolute_difference_in_changes_between_members_as_percent_of_their_mean_size": 25.5}}}, {"quantity": "the reverse barrier, in eV", "methods_and_checks": ["Plane-wave PAW DFT, with waves that fade out about a cutoff of 510 eV and end at 561, the one k-point (¼, ¼, ¼) and 0.01 eV of Gaussian smearing. A learned potential proposed each route, and r²SCAN and HSE06 each relaxed its ends and its elastic band, unless a member's note says otherwise. The other hybrids are single points on HSE06's path, and the other functionals on r²SCAN's. Each member has its own lowest route, so the partner atoms can differ, as well as what the series changes. A route has a start and an end. Each is this route's own local minimum, with the reactants or the products side by side, and their lowest form can lie well under it. A site alone was relaxed once from the clean stack's structure, with no search for lower forms. Against 10 measured activation energies of H₂'s reaction with dangling bonds and of the H's loss, with zero-point terms, HSE06 was 0.35 eV off on average (16% of their size). That missed our marks, but beat predicting no change between like cases. The others' mean misses were: HISS 0.36 eV (17%), r²SCAN 0.39 eV (18%). At the Si and Ge of a channel, its barriers counted from H₂ in the gas were on average 0.33 eV too low (21%), and its energies to free an H atom 0.48 eV too high (18%). Some of the measured barriers count from H₂ dissolved in the oxide, which could move that first error by 0.1 eV (6%) either way. Those are all in Si, SiGe, SiC or SiO₂, and no other material's, passivant's or step's energy was checked. For GeO₂ on Ge(001), the HSE06 barrier for holes from Ge into amorphous GeO₂, as a mean over its interfaces, is 0.64 eV (16%) under the median of 3 laboratories' measurements, which span 0.9 eV. "], "members": [{"member": "H in a bond of the channel, with the charge +1", "note": "The step is Ge–H + H in a bond of the channel → bare Ge + H₂, in a cell of charge +1. In r²SCAN another route's start, with the reactants placed otherwise, lies 0.27 eV under this one's, so the barrier from there is that much higher.", "HSE06": 0.72, "HISS": 0.76, "r²SCAN": 0.75}, {"member": "H in a bond of the channel, with the charge −1", "note": "The step is Ge–H + H in a bond of the channel → bare Ge + H₂, in a cell of charge −1. In HSE06 and r²SCAN H195 starts on Ge128 alone, and not midway in a bond. In HSE06 and r²SCAN an atom over 5 Å away moves by over 0.4 Å between the ends, so the energies may include a change in the stack itself. In r²SCAN the program warned that an end may lie above its minimum, which would make the barrier from it too low. In r²SCAN another route's end, with the products placed otherwise, lies 0.38 eV under this one's, so the barrier from there is that much higher.", "HSE06": 1.4, "HISS": 1.53, "r²SCAN": 1.35}, {"member": "a proton on an anion", "note": "The step is Ge–H + H on an anion → bare Ge + H₂, in a cell of charge +1. In HSE06 the end lies under 0.03 eV below the top, and so is hardly a minimum. In r²SCAN another route's start, with the reactants placed otherwise, lies 0.35 eV under this one's, so the barrier from there is that much higher.", "HSE06": 0.05, "HISS": 0.04, "r²SCAN": 0.11}], "agreement": {"margin": 0.05, "all methods": {"on_each_member's_sign": {"agree": 2, "disagree": 0, "too_close_to_tell": 1}, "on_each_pair's_order": {"agree": 3, "disagree": 0}}, "HISS against HSE06": {"on_each_member's_sign": {"agree": 2, "disagree": 0, "too_close_to_tell": 1}, "on_each_pair's_order": {"agree": 3, "disagree": 0}, "mean_difference": 0.0533, "mean_absolute_difference_as_percent_of_the_mean_size": 8.3, "mean_absolute_difference_in_changes_between_members_as_percent_of_their_mean_size": 10.4}, "r²SCAN against HSE06": {"on_each_member's_sign": {"agree": 2, "disagree": 0, "too_close_to_tell": 1}, "on_each_pair's_order": {"agree": 3, "disagree": 0}, "mean_difference": 0.0133, "mean_absolute_difference_as_percent_of_the_mean_size": 6.5, "mean_absolute_difference_in_changes_between_members_as_percent_of_their_mean_size": 8.1}}}, {"quantity": "the reaction energy, in eV", "methods_and_checks": ["Plane-wave PAW DFT, with waves that fade out about a cutoff of 510 eV and end at 561, the one k-point (¼, ¼, ¼) and 0.01 eV of Gaussian smearing. A learned potential proposed each route, and r²SCAN and HSE06 each relaxed its ends and its elastic band, unless a member's note says otherwise. The other hybrids are single points on HSE06's path, and the other functionals on r²SCAN's. Each member has its own lowest route, so the partner atoms can differ, as well as what the series changes. A route has a start and an end. Each is this route's own local minimum, with the reactants or the products side by side, and their lowest form can lie well under it. A site alone was relaxed once from the clean stack's structure, with no search for lower forms. Against 10 measured activation energies of H₂'s reaction with dangling bonds and of the H's loss, with zero-point terms, HSE06 was 0.35 eV off on average (16% of their size). That missed our marks, but beat predicting no change between like cases. The others' mean misses were: HISS 0.36 eV (17%), r²SCAN 0.39 eV (18%). At the Si and Ge of a channel, its barriers counted from H₂ in the gas were on average 0.33 eV too low (21%), and its energies to free an H atom 0.48 eV too high (18%). Some of the measured barriers count from H₂ dissolved in the oxide, which could move that first error by 0.1 eV (6%) either way. Those are all in Si, SiGe, SiC or SiO₂, and no other material's, passivant's or step's energy was checked. For GeO₂ on Ge(001), the HSE06 barrier for holes from Ge into amorphous GeO₂, as a mean over its interfaces, is 0.64 eV (16%) under the median of 3 laboratories' measurements, which span 0.9 eV. "], "members": [{"member": "H in a bond of the channel, with the charge +1", "note": "The step is Ge–H + H in a bond of the channel → bare Ge + H₂, in a cell of charge +1. In r²SCAN another route's start, with the reactants placed otherwise, lies 0.27 eV under this one's, so the barrier from there is that much higher.", "HSE06": 0.07, "HISS": 0.15, "r²SCAN": 0.06}, {"member": "H in a bond of the channel, with the charge −1", "note": "The step is Ge–H + H in a bond of the channel → bare Ge + H₂, in a cell of charge −1. In HSE06 and r²SCAN H195 starts on Ge128 alone, and not midway in a bond. In HSE06 and r²SCAN an atom over 5 Å away moves by over 0.4 Å between the ends, so the energies may include a change in the stack itself. In r²SCAN the program warned that an end may lie above its minimum, which would make the barrier from it too low. In r²SCAN another route's end, with the products placed otherwise, lies 0.38 eV under this one's, so the barrier from there is that much higher.", "HSE06": -0.06, "HISS": 0.15, "r²SCAN": -0.13}, {"member": "a proton on an anion", "note": "The step is Ge–H + H on an anion → bare Ge + H₂, in a cell of charge +1. In HSE06 the end lies under 0.03 eV below the top, and so is hardly a minimum. In r²SCAN another route's start, with the reactants placed otherwise, lies 0.35 eV under this one's, so the barrier from there is that much higher.", "HSE06": 0.88, "HISS": 0.92, "r²SCAN": 0.75}], "agreement": {"margin": 0.05, "all methods": {"on_each_member's_sign": {"agree": 2, "disagree": 1}, "on_each_pair's_order": {"agree": 2, "disagree": 0, "too_close_to_tell": 1}}, "HISS against HSE06": {"on_each_member's_sign": {"agree": 2, "disagree": 1}, "on_each_pair's_order": {"agree": 2, "disagree": 0, "too_close_to_tell": 1}, "mean_difference": 0.11, "mean_absolute_difference_as_percent_of_the_mean_size": 32.7, "mean_absolute_difference_in_changes_between_members_as_percent_of_their_mean_size": 18.1}, "r²SCAN against HSE06": {"on_each_member's_sign": {"agree": 3, "disagree": 0}, "on_each_pair's_order": {"agree": 3, "disagree": 0}, "mean_difference": -0.07, "mean_absolute_difference_as_percent_of_the_mean_size": 20.8, "mean_absolute_difference_in_changes_between_members_as_percent_of_their_mean_size": 12.8}}}]}